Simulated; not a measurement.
{"material": "amorphous B₇₆N₂₄ at 2.865 g/cm³", "family": "covalent amorphous films", "design": {"base": "B", "second": "N", "second_percent": 24, "third": null, "third_percent": 0, "fourth": null, "fourth_percent": 0, "packing": 97}, "nominal_atomic_percent": {"B": 76.0, "N": 24.0}, "method": "One cell of this glass, which learned potentials quenched from the melt and DFT then relaxed. One cell's values scatter about the glass's. Springs hindered gas molecules from forming while it was hot, and where there is Si they also hinder any O from bonding to C or H. The density is an input. So fast a quench leaves far more dangling bonds than a real film has, and the composition may really crystallise or unmix. VASP then calculated the cells in r²SCAN+rVV10 at one k-point, without spin. A cell counts as relaxed if no force is over 0.15 eV/Å. A learned potential proposes how the ions follow a strain or a field, and directions in which it slides are pinned. That can leave one cell's modulus a fifth too high. The moduli are Voigt's averages, an upper bound. Neighbours are counted within 0.4 Å of the sum of their covalent radii but not across four-membered rings, and their means are over the atoms other than hydrogen. The mean bond length averages each kind of bond's median, and leaves out bonds to hydrogen. The formation energy is from the elements' crystals and molecules, whose runs had their own cutoff and k-meshes, with no correction. The electrons' responses are plain r²SCAN's. The spectrum is of independent electrons on a finer mesh, with the empty bands raised by HSE06's shift. The index is at 633 nm, from ε∞ in a finite field, with that spectrum's dispersion. A defect's absorption can pull a cell's index below √ε∞.", "check_against_measurements": {"summary": "Against measurements on deposited films, at their measured densities, this method's mean error, and its root-mean-square error in a change, were: Young's modulus 15% high and 31% (9 cases, and 4 with no value); index 31% high and 76% (10 cases, and 7 with no value); dielectric constant κ 4% low and 23% (13 cases, and 1 with no value). Over amorphous materials of all sorts, they were 1% high and 2% for 50 bond lengths, and 1% high and 13% for 53 coordination numbers. The index did no better than predicting no change. No formation energy or thermal conductivity was compared.", "properties": {"Young's modulus": {"bar": "missed, with an error in a change of 31%, against a bar of 22% and 143% for predicting no change", "least_change_taken_as_resolved": "37%"}, "dielectric constant κ": {"bar": "missed, with an error in a change of 23%, against a bar of 15% and 40% for predicting no change", "least_change_taken_as_resolved": "27%"}, "mean bond length": {"bar": "missed, with an error in a change of 2.7% among films, against a bar of 2% and 22% for predicting no change", "least_change_taken_as_resolved": "4%"}, "mean coordination number": {"bar": "missed, with an error in a change of 13% (15% among films), against a bar of 10% and 69% for predicting no change", "least_change_taken_as_resolved": "17%"}}, "failed": {"refractive index": "an error in a change of 76%, against a bar of 3.5% and 18% for predicting no change"}}, "atoms_in_the_cell": {"B": 76, "N": 24}, "density_g_per_cm3": 2.865, "youngs_modulus_gpa": 473.903, "mean_coordination": 4.74, "mean_bond_length_angstrom": 1.681, "formation_energy_ev_per_atom": -0.252, "pressure_gpa": 7.61, "bulk_modulus_gpa": 282.957, "shear_modulus_gpa": 194.085, "failures": [], "structure_from_the_learned_potential": {"cubic_cell_side_angstrom": 8.755, "positions_angstrom": {"B": [[5.627, 2.26, 5.837], [7.899, 6.077, 1.741], [1.753, 3.463, 6.589], [5.124, 5.82, 0.499], [6.898, 3.524, 1.321], [5.716, 2.996, 4.272], [6.572, 6.701, 7.951], [2.319, 7.598, 1.09], [4.558, 0.322, 2.463], [5.013, 0.514, 4.201], [2.941, 4.573, 4.403], [3.49, 5.775, 2.911], [5.161, 7.521, 8.704], [2.339, 1.489, 1.461], [2.914, 0.036, 2.278], [7.891, 2.902, 6.021], [0.876, 1.587, 4.957], [8.418, 0.664, 7.034], [0.45, 7.956, 3.989], [3.701, 2.758, 2.006], [2.887, 2.359, 0.002], [1.538, 8.02, 5.886], [3.17, 6.457, 4.512], [6.865, 1.886, 3.313], [3.477, 5.763, 8.727], [0.914, 0.817, 0.556], [3.351, 2.067, 5.25], [7.268, 7.608, 3.159], [3.321, 7.471, 8.421], [4.37, 8.657, 7.545], [7.317, 3.544, 4.54], [7.653, 4.875, 0.513], [2.342, 7.114, 2.763], [4.196, 4.116, 6.622], [0.519, 5.044, 1.301], [6.127, 4.382, 7.242], [8.599, 3.454, 0.919], [6.85, 8.221, 0.112], [8.06, 2.861, 2.538], [6.349, 5.128, 1.632], [7.719, 5.197, 4.434], [5.52, 8.43, 1.281], [2.62, 0.175, 3.87], [8.679, 4.064, 3.64], [1.988, 2.861, 2.42], [6.525, 6.016, 3.144], [5.027, 6.048, 2.298], [3.888, 8.298, 5.895], [0.653, 2.027, 1.78], [2.732, 8.485, 7.186], [4.621, 4.46, 8.314], [5.08, 1.914, 3.056], [0.519, 2.944, 8.162], [7.043, 8.68, 1.835], [8.194, 7.639, 1.124], [0.95, 7.36, 7.88], [8.548, 5.162, 6.908], [2.073, 5.742, 6.428], [4.575, 3.026, 0.469], [1.55, 4.081, 3.593], [6.553, 1.971, 8.082], [2.043, 1.278, 7.215], [1.866, 4.954, 8.695], [7.326, 0.828, 4.696], [5.368, 6.397, 5.874], [3.994, 3.079, 3.862], [0.74, 2.566, 3.548], [7.85, 7.222, 5.805], [3.025, 4.168, 2.689], [5.669, 7.689, 2.809], [6.043, 4.675, 4.505], [5.93, 8.678, 6.664], [3.86, 1.59, 7.662], [6.011, 1.33, 1.739], [2.306, 5.691, 1.463], [0.417, 5.556, 2.932]], "N": [[8.305, 1.461, 5.714], [8.23, 5.833, 5.607], [0.674, 1.406, 7.937], [1.973, 3.476, 8.217], [0.972, 6.89, 3.281], [6.602, 2.901, 6.955], [7.831, 8.086, 4.433], [4.26, 2.488, 6.408], [3.666, 0.574, 4.825], [6.03, 2.4, 0.654], [0.181, 7.985, 6.723], [2.036, 6.695, 5.466], [7.299, 5.296, 7.863], [1.358, 0.141, 4.61], [5.455, 4.931, 5.926], [1.974, 2.116, 5.912], [2.779, 4.503, 6.03], [5.976, 0.766, 5.394], [1.139, 5.857, 7.605], [0.856, 8.004, 0.537], [4.313, 7.039, 5.263], [0.208, 3.689, 6.767], [6.435, 7.251, 6.493], [6.982, 0.581, 7.774]]}}, "structure_relaxed_by_dft": {"cubic_cell_side_angstrom": 8.755, "positions_angstrom": {"B": [[5.645, 2.254, 5.795], [7.872, 6.061, 1.73], [1.767, 3.473, 6.558], [5.108, 5.806, 0.406], [6.845, 3.494, 1.321], [5.752, 2.979, 4.234], [6.573, 6.678, 7.914], [2.375, 7.929, 1.035], [4.546, 0.357, 2.486], [5.05, 0.451, 4.191], [2.87, 4.653, 4.447], [3.417, 5.875, 2.742], [5.253, 7.501, 8.72], [2.323, 1.539, 1.42], [2.919, 0.132, 2.303], [7.904, 2.912, 5.983], [0.886, 1.612, 4.904], [8.407, 0.67, 7.033], [0.462, 7.951, 4.012], [3.729, 2.691, 2.03], [2.923, 2.393, 0.016], [1.509, 8.092, 5.963], [3.13, 6.665, 4.512], [6.927, 1.707, 3.112], [3.453, 5.744, 8.54], [0.923, 0.82, 0.529], [3.368, 2.056, 5.209], [7.239, 7.501, 3.252], [3.374, 7.443, 8.483], [4.469, 8.652, 7.576], [7.338, 3.594, 4.539], [7.595, 4.868, 0.478], [2.427, 7.296, 2.92], [4.165, 4.102, 6.593], [0.378, 4.995, 1.214], [6.14, 4.364, 7.209], [8.514, 3.421, 0.849], [6.863, 8.198, 0.132], [8.027, 2.846, 2.492], [6.313, 5.096, 1.624], [7.665, 5.184, 4.537], [5.516, 8.374, 1.349], [2.664, 8.751, 3.954], [8.614, 4.154, 3.517], [2.01, 2.936, 2.381], [6.407, 6.009, 3.186], [4.989, 6.078, 2.216], [4.025, 8.312, 5.919], [0.669, 2.11, 1.738], [2.876, 8.576, 7.249], [4.569, 4.435, 8.303], [5.072, 1.899, 3.058], [0.524, 2.935, 8.133], [7.044, 8.717, 2.007], [8.186, 7.677, 1.268], [0.738, 7.291, 7.978], [8.565, 5.147, 6.915], [2.105, 5.808, 6.54], [4.592, 3.038, 0.477], [1.527, 4.193, 3.551], [6.562, 1.966, 8.057], [2.0, 1.244, 7.108], [1.96, 4.929, 8.704], [7.362, 0.799, 4.678], [5.392, 6.357, 5.853], [3.982, 3.042, 3.869], [0.743, 2.658, 3.53], [7.881, 7.21, 5.823], [3.182, 4.188, 2.765], [5.644, 7.716, 2.906], [6.035, 4.667, 4.488], [5.973, 8.671, 6.642], [3.825, 1.531, 7.621], [5.896, 1.293, 1.692], [2.01, 5.048, 1.793], [0.601, 5.592, 2.784]], "N": [[8.319, 1.461, 5.694], [8.314, 5.843, 5.616], [0.697, 1.388, 7.903], [1.991, 3.46, 8.181], [1.0, 6.967, 3.213], [6.606, 2.895, 6.935], [7.847, 8.05, 4.479], [4.266, 2.467, 6.388], [3.709, 0.548, 4.86], [5.98, 2.358, 0.605], [0.162, 7.989, 6.781], [2.063, 6.801, 5.598], [7.277, 5.274, 7.824], [1.354, 0.149, 4.649], [5.416, 4.891, 5.938], [1.982, 2.12, 5.882], [2.752, 4.54, 6.018], [6.017, 0.765, 5.376], [1.074, 5.847, 7.685], [0.845, 8.009, 0.575], [4.36, 7.049, 5.277], [0.227, 3.678, 6.764], [6.467, 7.222, 6.475], [7.006, 0.577, 7.775]]}}, "run_times": ["melt and quenches on learned NEPs in LAMMPS, and an anneal on PET-MAD-S 1.6, 6 runs (100 atoms): 6,436 to 6,781 s each on 4 vCPUs (AMD EPYC).", "r²SCAN+rVV10 relaxation in VASP, 6 runs (100 atoms): 349 to 625 s each on 16 vCPUs (AMD EPYC, Intel Xeon).", "r²SCAN response to a field in VASP, 4 runs (100 atoms): 774 to 1,038 s each on 16 vCPUs (AMD EPYC).", "r²SCAN+rVV10 force constants in VASP, with no result: 182 s on 16 vCPUs (Intel Xeon).", "r²SCAN+rVV10 elastic constants in VASP, 6 runs (100 atoms): 401 to 1,115 s each on 16 vCPUs (AMD EPYC, Intel Xeon).", "HSE06 levels in VASP, 4 runs (100 atoms): 42 to 68 s each on 16 vCPUs (AMD EPYC, Intel Xeon).", "r²SCAN optical spectrum in VASP, 4 runs (100 atoms): 222 to 319 s each on 16 vCPUs (AMD EPYC).", "r²SCAN+rVV10 force constants in VASP, 3 runs (100 atoms): 353 to 683 s each on 16 vCPUs (AMD EPYC, Intel Xeon)."]}